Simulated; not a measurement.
{"formula": "CaB2O(OH)6·2H2O", "space_group": "P-1", "property": "relaxed structure and formation energy", "method": {"name": "r²SCAN+rVV10", "program": "dft", "known_error": "On layered crystals in our tests, it missed measured formation enthalpies by 0.08 eV per atom and volumes by 1.9% on average. Its competing phases and elements may have used any of our builds. Put on one zero, their energies agreed within 0.13 meV per atom in nine of ten, but about one magnetic run in fifty ended in another state."}, "notes": ["The hull is built from a list of measured and predicted phases of these elements, in the same method. Most of those were relaxed by a learned potential and then loosely by DFT, which in a few left the potential's cell as it was.", "The formation energy leaves out zero-point energy, which matters with so much hydrogen.", "A label such as H1 counts that element's sites, in the structure's order.", "The formation energy is relative to fcc Ca, H₂ molecules, α-rhombohedral B and O₂ molecules.", "Our list of phases has no other structure of this formula, so none was compared.", "The gap in r²SCAN+rVV10 is typically 20 to 30% too narrow, by our tests."], "structure": {"cell": {"a": 6.451, "b": 7.709, "c": 8, "alpha": 68.81, "beta": 68.27, "gamma": 74.08}, "sites": [["Ca", "2i", 0.0952, 0.501, 0.2366], ["H", "2i", 0.0873, 0.1766, 0.6062], ["H", "2i", 0.1525, 0.7513, 0.4205], ["H", "2i", 0.2106, 0.1952, 0.0451], ["H", "2i", 0.1781, 0.8999, 0.0422], ["H", "2i", 0.2625, 0.9954, 0.2731], ["H", "2i", 0.3063, 0.934, 0.4763], ["H", "2i", 0.3805, 0.982, 0.6937], ["H", "2i", 0.4078, 0.2663, 0.7043], ["H", "2i", 0.3975, 0.4197, 0.4464], ["H", "2i", 0.5083, 0.3243, 0.9939], ["B", "2i", 0.1244, 0.8219, 0.8435], ["B", "2i", 0.3499, 0.4991, 0.7926], ["O", "2i", 0.0138, 0.7068, 0.4422], ["O", "2i", 0.1186, 0.0944, 0.1175], ["O", "2i", 0.1522, 0.6461, 0.8058], ["O", "2i", 0.2061, 0.784, 0.006], ["O", "2i", 0.2412, 0.9692, 0.6814], ["O", "2i", 0.3016, 0.3845, 0.6995], ["O", "2i", 0.3557, 0.3832, 0.9857], ["O", "2i", 0.3619, 0.9123, 0.3503], ["O", "2i", 0.4319, 0.4363, 0.3124]], "relaxed_in": "r²SCAN+rVV10", "before_relaxation": {"source": "a measured one from the Crystallography Open Database", "space_group": "P-1", "cell": {"a": 6.525, "b": 7.845, "c": 8.124, "alpha": 68.81, "beta": 68.38, "gamma": 73.44}, "sites": [["Ca", "2i", 0.0966, 0.4997, 0.2346], ["H", "2i", 0.103, 0.2, 0.6], ["H", "2i", 0.145, 0.744, 0.421], ["H", "2i", 0.176, 0.189, 0.053], ["H", "2i", 0.226, 0.886, 0.053], ["H", "2i", 0.261, 0.97, 0.277], ["H", "2i", 0.314, 0.933, 0.477], ["H", "2i", 0.373, 0.97, 0.699], ["H", "2i", 0.404, 0.264, 0.718], ["H", "2i", 0.422, 0.411, 0.436], ["H", "2i", 0.478, 0.334, 0.989], ["B", "2i", 0.123, 0.819, 0.847], ["B", "2i", 0.347, 0.497, 0.798], ["O", "2i", 0.0088, 0.7075, 0.4449], ["O", "2i", 0.1202, 0.095, 0.1164], ["O", "2i", 0.1498, 0.6457, 0.8084], ["O", "2i", 0.2011, 0.782, 0.0088], ["O", "2i", 0.2407, 0.9622, 0.6873], ["O", "2i", 0.299, 0.3857, 0.7037], ["O", "2i", 0.357, 0.3845, 0.9854], ["O", "2i", 0.3601, 0.91, 0.353], ["O", "2i", 0.4345, 0.4411, 0.3095]]}}, "values": {"formation_energy_eV_per_atom": -1.693, "energy_above_hull_meV_per_atom": 0, "cohesive_energy_eV_per_atom": 4.59, "band_gap_eV": 5.89, "gap_is_direct": false, "least_direct_gap_eV": 5.95, "density_g_per_cm3": 2.11, "volume_Å3_per_atom": 7.73, "magnetic_order": "none", "dimensions_of_bonding": 2, "is_polar": false, "nearest_neighbours_Å": {"H–O": 0.97, "B–O": 1.44, "Ca–O": 2.34}, "neighbours": {"Ca": "7 O at 2.34 to 2.51 Å [1 more O at 3.12 Å]", "H1, H4, H5 and H6": "1 O at 0.99 to 1.00 Å, facing 1 O at 1.64 to 1.71 Å (O–H···O 166 to 177°)", "H2, H3, H7, H8, H9 and H10": "1 O at 0.97 to 0.98 Å, facing 1 O at 1.77 to 1.91 Å (O–H···O 160 to 176°)", "B1 and B2": "4 O at 1.44 to 1.49 Å", "O1": "2 H at 0.98 and 1.00 Å (104° apart) and 2 Ca at 2.44 and 2.51 Å (Ca–O–Ca 105°)", "O2 and O5": "1 H at 0.97 to 0.98 Å and 1 B at 1.48 to 1.49 Å", "O3": "2 B at 1.44 and 1.45 Å (128° apart) and 1 Ca at 2.37 Å", "O4, O6, O7 and O9": "1 H at 0.98 to 0.99 Å, 1 B at 1.46 to 1.49 Å and 1 Ca at 2.34 to 2.39 Å", "O8": "2 H at 0.99 and 1.00 Å (110° apart)"}, "shortest_distances_of_other_pairs_Å": {"Ca–Ca": 3.92}, "lowest_mixture_of_other_formulas": [{"formula": "Ca[B(OH)4]2·2H2O", "space_group": "P2/c", "share_of_atoms": 0.795, "formation_energy_eV_per_atom": -1.615, "structure_is_from": "the Materials Project"}, {"formula": "Ca3[B3O3(OH)6]2·2H2O", "space_group": "C2/c", "share_of_atoms": 0.204, "formation_energy_eV_per_atom": -1.976}], "energy_above_that_mixture_meV_per_atom": -4}, "measured": ["Measured at an unlisted temperature: a = 6.525 Å, b = 7.845 Å, c = 8.124 Å, α = 68.81°, β = 68.38° and γ = 73.44° (Soviet Physics Crystallography 22, 35, 1977; COD 9011868). The relaxed volume is 4.2% smaller. In the measured cell, the relaxed fractional coordinates put every atom but H within 0.06 Å of its measured place, and every H within 0.34 Å. A measured place of H is often rough, above all where it was found with X-rays, which hardly see H and put it too near the atom that it is bonded to.", "Measured: density 2 g/cm³ (pentahydroborite).", "Measured: volume 8.07 Å³/atom (diffraction)."], "notes_on_the_results": {"notes": ["DFT reaches this structure both by itself and after a learned potential has taken the relaxation's first steps. No distortion of lower symmetry was looked for, except any that an order of spins or orbitals brings, so the crystal may be unstable against one.", "Through its 7 O, Ca shares edges with 1 Ca and 1 B, and corners with 4 B. Through its 4 O, B1 shares corners with 2 Ca and 1 B (B–O–B 128°). Through its 4 O, B2 shares an edge with 1 Ca, and corners with 2 Ca and 1 B (B–O–B 128°).", "The strongest bonds, judged by their lengths, form layers and separate H₂O groups, and the shortest contact between those is H–O at 1.64 Å. Between atoms other than H it is O–O at 2.63 Å.", "The relaxed crystal is itself among the listed phases, one from the Materials Project, and the Materials Project or the COD lists a sample in its space group.", "No moments survive from a start with parallel spins.", "The band gap is indirect, from the zone-boundary point k = (0, 0.5, 0.5) to Γ. The least direct gap lies at Γ. Here k is in the reciprocal axes of the conventional cell."]}, "run_times": {"relaxation_and_ground_state": ["The learned potential PET-MAD, first guess at the structure, which DFT may not use (44 atoms): 34 s on 4 vCPUs (AMD EPYC).", "r²SCAN+rVV10 single point, 2 runs (44 atoms, 36 k-points, spin-polarised): 10 to 13 s each on 16 vCPUs (AMD EPYC).", "r²SCAN+rVV10 relaxation, 4 runs (44 atoms): from 10 s (3×3×3 k-mesh, 6 steps) to 20 s (36 k-points, 8 steps) on 16 vCPUs (AMD EPYC), summing to 62 s.", "r²SCAN+rVV10 single point with band energies, 2 runs (44 atoms, 36 k-points): 10 s (bands at 29 k-points) and 18 s (bands at 144 k-points) on 16 vCPUs (AMD EPYC).", "Together these used 32 vCPU-minutes."]}}